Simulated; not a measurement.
{"formula": "Sm3CoGaS7", "space_group": "P6_3", "property": "effective masses", "method": {"name": "r²SCAN without spin–orbit coupling or phonons, as the bare bands' conductivity masses, averaged over each edge's carriers at 300 K", "program": "Our DFT code and BoltzTraP2 26.3.1", "known_error": "We have no test on magnets or on bands as narrow as its electrons' and holes', whose masses depend strongly on the functional, and whose real carriers often hop as small polarons."}, "notes": ["A carrier's mass is the harmonic mean over directions.", "The distance to the next band is the least at one k-point, among the states within 0.1 eV of the edge.", "The masses are averaged over magnetic domains.", "Real 4f levels, which are left out, can lie within the gap, and then take the place of a band edge.", "The moments are held in their order, which a real crystal may have lost at 300 K. Another order, even of nearly the same energy, can halve or double a heavy mass.", "Values are capped at 50 mₑ. A heavier mass is only rough, and the interpolation's noise can make it far too light.", "The remaining notes are on the crystal's structure and ground state.", "Sm is calculated as trivalent, with its 4f electrons held in the core, so their moment and levels are left out. Its PAW file is pslibrary's, regenerated with an added f projector that was set by agreement with VASP.", "Sm's empty 4f level may really lie below the conduction band, and narrow the gap.", "r²SCAN can choose the wrong magnetic order, or give one to a crystal that really has none."], "caution": "Some of these results are doubtful; see the notes after them.", "values": {"electron_mass_mₑ": 8.9, "electron_masses_by_direction_mₑ": {"in the ab plane": "over 50", "along c": 3.3}, "electron_density_of_states_mass_mₑ": 5.0, "effective_density_of_conduction_states_at_300_K_per_cm3": 2.8e+20, "distance_to_the_next_conduction_band_of_its_spin_eV": 0.44, "hole_mass_mₑ": 5.7, "hole_masses_by_direction_mₑ": {"in the ab plane": 13, "along c": 2.7}, "hole_density_of_states_mass_mₑ": 4.9, "effective_density_of_valence_states_at_300_K_per_cm3": 2.7e+20, "distance_to_the_next_valence_band_of_its_spin_eV": 0.01}, "structure": {"cell": {"a": 9.769, "c": 6.184}, "sites": [["Sm", "6c", 0.1559, 0.3766, 0], ["Co", "2a", 0, 0, 0.1802], ["Ga", "2b", "1/3", "2/3", 0.5755], ["S", "2b", "1/3", "2/3", 0.2127], ["S", "6c", 0.0902, 0.5679, 0.7269], ["S", "6c", 0.0996, 0.2324, 0.4142]], "relaxed_in": "r²SCAN", "starting_structure": "a calculated one from the Materials Project"}, "ground_state": {"method": "r²SCAN", "program": "our DFT code", "energy_above_hull_meV_per_atom": 16, "magnetic_order_without_4f_moments": "antiferromagnetic", "kind_of_order_is_decided_in_this_method": false}, "notes_on_the_results": {"notes": ["Electrons: 51 mₑ in the ab plane and 3.34 along c, with a harmonic mean of 8.86. Their density-of-states mass, with all bands and valleys, is 4.96 mₑ. At the edge's own wavevector, the next band of its spin lies 0.69 eV higher. Among the states within 0.1 eV of the edge, that vertical distance falls to about 0.44 eV.", "The gap of these bands, 0.75 eV, is well under HSE06's, 1.97, but HSE06 can overstate the gaps of such compounds, so either may be the nearer.", "The magnetic cell is twice as large as the crystal's primitive cell. That folds the bands, so the next band can be the same one, brought from another wavevector.", "The remaining notes are on the crystal's structure and ground state.", "In its magnetic order, a distortion shifts atoms by up to 0.02 Å, which is averaged out in the structure that is given.", "Without a U, the gap in r²SCAN of a compound with moments on an open d shell can be several times too narrow."]}, "run_times": {"this_property": ["Our DFT code, r²SCAN single point with band energies, 7 runs (48 atoms, 48 k-points, spin-polarised): from 2.7 min (bands at 21 k-points) to 9.2 min (bands at 160 k-points) on 16 vCPUs (AMD EPYC), summing to 51 min.", "BoltzTraP2, band interpolation and Boltzmann transport (48 atoms, 20 bands, 301 irreducible k-points): 5 s on 4 vCPUs (AMD EPYC).", "Together these used 14 vCPU-hours."]}}